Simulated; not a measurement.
{"material": "amorphous SiO₂/largely crystalline HfO₂ with an oxide layer of 50% B and 50% Ca", "family": "dipole layers between amorphous silica and largely crystalline hafnia", "design": {"dopant": "Ca", "codopant": "B", "share": 50}, "added_cations_1e14_per_cm2": {"B": 3.63, "Ca": 3.63}, "method": "Learned potentials made this structure. NEP89 quenched the two films, and PET-MAD relaxed them, and then, with every mass set to 25 u, melted the middle of the stack at 5000 K, held it at 3200 K for 4.5 ps, cooled it to 1400 K in 9 ps and then to 100 K, and relaxed it. r²SCAN at 500 eV (PAW, Γ point, dipole correction) then relaxed it for up to 12 steps, towards 0.12 eV/Å. Atoms tagged 0 stayed where the potentials put them, and those tagged 2 moved as one body. The undoped stacks' and crystalline oxides' values were calculated beforehand in the DFT code, with the same PAW files. A threshold shift is the vacuum step of a blank, which is the same stack with a layer of HfO₂, less this stack's.", "check_against_measurements": "This method missed its check: for six elements, differences between mean shifts were 0.32 V off, where 0.25 was allowed and predicting no change gives 0.44. That supports a large change's direction, and not its size. The other quantities are unchecked. No measured shift was compared for B. No measured shift was compared for Ca.", "limits": "There is no silicon channel, gate metal or fixed charge, and the layer was put at the interface by hand. The potentials have no explicit long-range electrostatics. PET-MAD's energies favour large dipoles more than r²SCAN's do, so it probably exaggerates differences between layers. The slab's free faces can set its gap. The melt's height is fixed by an assumed volume for each oxide, which the added thickness mostly repeats.", "note": "This is one small glass. Its step scatters from glass to glass by 0.6 to 1.2 V, depending on the layer, so only the mean of many is a prediction. A state's shares are as the DFT code divides it among the atoms, and another division would give other shares.", "zero_of_the_shifts": "The blank only adds HfO₂ to HfO₂, which should shift nothing, yet its vacuum step lies 0.26 ± 0.05 V from that of the stack with no layer, for an unknown cause. So the zero of these shifts is unsure by about that much, and those from the blank were mostly more negative than the measured ones.", "threshold_shift_of_all_cells_V": {"mean": -0.657, "standard_error": 0.076, "cells": 128, "mean_from_the_stack_with_no_layer": -0.392}, "r2SCAN": {"vacuum_step_hafnia_less_silica_eV": -1.385, "slab_gap_eV": 4.171, "highest_filled_state_shares": {"O": 0.93, "Si": 0.05, "Hf": 0.0, "B": 0.0, "Ca": 0.02}, "lowest_empty_state_shares": {"O": 0.4, "Si": 0.0, "Hf": 0.6, "B": 0.0, "Ca": 0.0}, "threshold_shift_V": -0.305, "largest_force_left_eV_per_angstrom": 0.104, "dopants": {"B": {"effective_coordination_number": 2.98, "oxygen_bond_angstrom": 1.377, "share_of_its_oxygens_on_Si": 0.09, "share_of_its_oxygens_on_Hf": 0.82}, "Ca": {"effective_coordination_number": 3.99, "oxygen_bond_angstrom": 2.273, "share_of_its_oxygens_on_Si": 0.57, "share_of_its_oxygens_on_Hf": 0.43}}, "Si_O_Si_bridges": 43, "oxygens_on_one_Si": 10, "O_O_bonds": 0}, "structure_from_the_learned_potentials": {"cell_angstrom": [10.5, 10.5, 28.0], "elements": "O O O O O O O O O Si O O Si Si O Si Si Si O O O O O O O Si O O O O O Si O O O O O O O O O O Si Si Si O Si O O O Si O O O Si Si O O Si Si Si O Si O Si Si O O Si O Si Si O Hf O O O O O O O Hf Hf O O O Hf Hf O Hf O O O Hf Hf O Hf O O O Hf O O O O O O Hf O O O O Hf O O Hf O Hf Hf O O O O Hf O Hf O O O O O Hf O Hf Hf O Hf Hf O Hf O Hf O O B O O O O O O Ca B O O O Ca Ca B B Ca O", "tags": "100100010010101110101101110110001101111000110010000000101110111110110000222121121221112121122211111112121211212221111122122112111222221221222122111111111111111111", "positions_angstrom": [[2.349, 2.361, 10.065], [7.977, 2.748, 6.67], [0.426, 9.484, 7.252], [10.373, 1.698, 10.77], [2.584, 2.646, 5.543], [4.185, 0.449, 6.004], [9.515, 9.741, 5.066], [1.442, 5.798, 9.504], [2.039, 4.202, 7.569], [7.746, 1.691, 7.866], [0.054, 9.851, 12.136], [6.371, 1.012, 7.409], [2.526, 0.957, 9.258], [0.568, 9.525, 5.626], [6.164, 3.601, 12.873], [5.289, 5.081, 9.527], [1.399, 5.711, 11.091], [9.56, 9.828, 8.04], [6.287, 9.95, 10.154], [1.297, 8.131, 5.129], [8.549, 5.925, 10.052], [4.009, 0.422, 9.462], [8.597, 4.931, 5.429], [8.963, 5.073, 12.641], [7.394, 1.905, 9.5], [1.216, 2.549, 11.207], [0.085, 3.268, 6.041], [0.194, 6.647, 11.586], [5.446, 6.258, 10.672], [8.351, 9.051, 7.285], [9.152, 0.88, 7.87], [5.559, 10.349, 6.662], [3.678, 3.304, 12.817], [8.231, 7.57, 12.148], [2.138, 6.81, 7.304], [1.533, 10.39, 9.925], [9.626, 9.652, 9.642], [5.451, 1.589, 11.427], [1.011, 4.15, 11.425], [9.245, 4.48, 8.013], [2.243, 1.184, 7.695], [7.773, 6.522, 7.38], [9.078, 6.336, 11.593], [4.239, 7.18, 11.373], [9.147, 3.828, 6.504], [1.614, 5.299, 5.246], [4.962, 3.055, 11.86], [8.038, 7.598, 5.043], [1.598, 0.23, 5.293], [6.657, 4.666, 8.64], [1.607, 3.85, 6.051], [4.051, 5.562, 8.562], [10.165, 6.702, 6.409], [6.602, 9.758, 5.522], [6.764, 0.899, 10.702], [1.216, 6.734, 5.969], [2.25, 0.843, 17.063], [4.608, 7.591, 12.867], [4.876, 9.566, 9.459], [2.69, 1.112, 6.126], [2.4, 2.782, 13.753], [2.831, 6.3, 11.589], [0.1, 10.468, 10.707], [4.103, 8.385, 10.262], [3.313, 0.484, 15.805], [8.066, 5.465, 8.56], [4.854, 3.826, 10.444], [7.854, 0.735, 11.843], [8.619, 6.443, 6.007], [5.19, 9.317, 7.894], [2.451, 5.576, 8.317], [8.099, 9.102, 5.673], [5.692, 3.982, 21.14], [4.222, 7.483, 22.527], [2.926, 2.236, 22.902], [2.147, 3.966, 17.446], [5.368, 9.232, 22.952], [9.637, 5.74, 18.857], [10.291, 7.508, 17.236], [8.221, 3.984, 20.95], [6.032, 3.088, 15.284], [6.808, 5.732, 21.43], [1.558, 2.236, 21.427], [1.876, 2.112, 19.282], [2.521, 6.906, 17.035], [9.234, 2.79, 14.182], [1.559, 9.234, 21.425], [9.833, 4.478, 14.637], [0.12, 2.232, 22.954], [3.151, 0.397, 18.85], [6.9, 5.728, 19.211], [2.927, 9.237, 22.9], [2.925, 5.738, 22.901], [4.222, 0.482, 22.53], [8.567, 4.021, 18.877], [4.429, 2.046, 18.877], [3.492, 3.946, 18.863], [9.274, 8.197, 15.15], [4.379, 9.16, 18.427], [0.469, 6.455, 15.292], [6.12, 9.264, 17.374], [2.972, 7.484, 20.942], [1.982, 9.225, 19.3], [5.367, 5.732, 22.952], [4.777, 0.59, 16.632], [8.176, 5.735, 22.906], [7.129, 2.256, 19.273], [5.968, 2.217, 17.48], [0.442, 3.985, 21.14], [7.006, 9.027, 19.217], [0.443, 7.485, 21.139], [0.12, 9.234, 22.952], [9.473, 7.484, 22.532], [10.22, 4.042, 16.795], [9.955, 0.832, 17.224], [0.88, 5.673, 17.482], [8.096, 5.574, 15.297], [6.468, 5.054, 16.261], [4.221, 3.982, 22.53], [8.222, 0.484, 20.948], [9.658, 9.404, 19.236], [8.178, 2.236, 22.907], [8.223, 7.483, 20.948], [0.688, 2.3, 17.553], [1.854, 5.817, 19.3], [6.809, 2.234, 21.432], [4.477, 5.952, 19.217], [7.177, 0.463, 17.399], [5.033, 4.077, 17.55], [2.972, 0.484, 20.944], [5.694, 0.484, 21.14], [9.474, 0.483, 22.531], [0.443, 0.484, 21.136], [1.557, 5.736, 21.426], [3.086, 7.56, 18.805], [5.368, 2.233, 22.957], [6.81, 9.234, 21.43], [8.727, 0.616, 18.771], [5.696, 7.483, 21.139], [9.472, 3.983, 22.534], [8.177, 9.236, 22.905], [8.82, 7.743, 18.893], [2.969, 3.984, 20.946], [0.119, 5.734, 22.955], [8.037, 8.341, 15.759], [5.396, 5.179, 14.519], [7.544, 3.639, 17.23], [1.585, 1.912, 12.643], [5.76, 6.735, 17.361], [3.076, 1.763, 14.829], [7.904, 8.169, 17.11], [6.647, 6.814, 13.469], [5.703, 6.122, 18.612], [6.901, 8.711, 15.139], [1.446, 3.922, 14.368], [9.775, 2.468, 19.084], [2.894, 7.471, 14.679], [8.566, 2.834, 12.148], [10.194, 7.418, 15.878], [5.79, 3.87, 14.206], [8.695, 9.566, 13.083], [3.162, 9.521, 15.246]]}, "structure_after_r2SCAN": {"cell_angstrom": [10.5, 10.5, 28.0], "elements": "O O O O O O O O O Si O O Si Si O Si Si Si O O O O O O O Si O O O O O Si O O O O O O O O O O Si Si Si O Si O O O Si O O O Si Si O O Si Si Si O Si O Si Si O O Si O Si Si O Hf O O O O O O O Hf Hf O O O Hf Hf O Hf O O O Hf Hf O Hf O O O Hf O O O O O O Hf O O O O Hf O O Hf O Hf Hf O O O O Hf O Hf O O O O O Hf O Hf Hf O Hf Hf O Hf O Hf O O B O O O O O O Ca B O O O Ca Ca B B Ca O", "tags": "100100010010101110101101110110001101111000110010000000101110111110110000222121121221112121122211111112121211212221111122122112111222221221222122111111111111111111", "positions_angstrom": [[2.392, 2.411, 10.01], [7.977, 2.748, 6.67], [0.426, 9.484, 7.252], [10.453, 1.724, 10.763], [2.584, 2.646, 5.543], [4.185, 0.449, 6.004], [9.515, 9.741, 5.066], [1.451, 5.764, 9.509], [2.039, 4.202, 7.569], [7.746, 1.691, 7.866], [0.158, 9.897, 12.124], [6.371, 1.012, 7.409], [2.575, 0.984, 9.244], [0.568, 9.525, 5.626], [6.343, 3.589, 12.668], [5.296, 5.074, 9.492], [1.448, 5.723, 11.092], [9.56, 9.828, 8.04], [6.322, 9.94, 10.155], [1.297, 8.131, 5.129], [8.584, 5.954, 10.023], [4.06, 0.456, 9.448], [8.597, 4.931, 5.429], [9.04, 5.147, 12.57], [7.401, 1.915, 9.495], [1.301, 2.57, 11.188], [0.085, 3.268, 6.041], [0.268, 6.701, 11.546], [5.471, 6.24, 10.641], [8.351, 9.051, 7.285], [9.152, 0.88, 7.87], [5.559, 10.349, 6.662], [3.813, 3.432, 12.712], [8.338, 7.676, 12.038], [2.138, 6.81, 7.304], [1.6, 10.41, 9.918], [9.674, 9.678, 9.645], [5.456, 1.547, 11.41], [1.066, 4.166, 11.471], [9.245, 4.48, 8.013], [2.243, 1.184, 7.695], [7.773, 6.522, 7.38], [9.152, 6.405, 11.53], [4.277, 7.188, 11.308], [9.147, 3.828, 6.504], [1.614, 5.299, 5.246], [5.06, 3.056, 11.764], [8.038, 7.598, 5.043], [1.598, 0.23, 5.293], [6.657, 4.666, 8.64], [1.607, 3.85, 6.051], [4.051, 5.562, 8.562], [10.165, 6.702, 6.409], [6.602, 9.758, 5.522], [6.792, 0.897, 10.695], [1.216, 6.734, 5.969], [2.65, 0.871, 16.847], [4.688, 7.636, 12.775], [4.904, 9.587, 9.452], [2.69, 1.112, 6.126], [2.614, 2.797, 13.65], [2.89, 6.305, 11.565], [0.172, 10.49, 10.688], [4.116, 8.391, 10.215], [3.696, 0.524, 15.584], [8.066, 5.465, 8.56], [4.899, 3.773, 10.338], [7.904, 0.791, 11.82], [8.619, 6.443, 6.007], [5.19, 9.317, 7.894], [2.451, 5.576, 8.317], [8.099, 9.102, 5.673], [6.209, 4.073, 20.852], [4.74, 7.573, 22.24], [3.444, 2.326, 22.615], [2.559, 4.041, 17.157], [5.886, 9.323, 22.665], [10.128, 5.831, 18.631], [10.744, 7.593, 16.96], [8.739, 4.074, 20.662], [6.38, 3.102, 15.074], [7.326, 5.823, 21.143], [2.075, 2.326, 21.14], [2.379, 2.221, 19.002], [2.942, 6.985, 16.768], [9.389, 2.873, 14.027], [2.076, 9.325, 21.138], [10.075, 4.52, 14.482], [0.637, 2.323, 22.666], [3.65, 0.467, 18.574], [7.377, 5.83, 18.904], [3.445, 9.328, 22.612], [3.443, 5.829, 22.614], [4.739, 0.573, 22.242], [9.069, 4.086, 18.549], [4.91, 2.118, 18.617], [3.914, 4.007, 18.586], [9.658, 8.233, 14.9], [4.871, 9.226, 18.196], [0.842, 6.485, 15.023], [6.579, 9.332, 17.125], [3.49, 7.575, 20.655], [2.484, 9.295, 19.025], [5.884, 5.822, 22.665], [5.158, 0.636, 16.399], [8.694, 5.826, 22.619], [7.63, 2.333, 18.981], [6.413, 2.278, 17.208], [0.959, 4.076, 20.853], [7.52, 9.164, 18.947], [0.96, 7.575, 20.852], [0.638, 9.325, 22.665], [9.99, 7.574, 22.245], [10.548, 4.119, 16.664], [10.364, 0.944, 16.904], [1.313, 5.739, 17.245], [8.48, 5.735, 15.21], [6.831, 5.133, 16.058], [4.738, 4.072, 22.243], [8.74, 0.575, 20.661], [10.158, 9.5, 18.928], [8.696, 2.327, 22.62], [8.741, 7.574, 20.661], [1.127, 2.369, 17.302], [2.344, 5.886, 19.017], [7.327, 2.325, 21.145], [4.947, 6.017, 19.005], [7.608, 0.54, 17.09], [5.449, 4.16, 17.319], [3.489, 0.575, 20.656], [6.211, 0.575, 20.853], [9.992, 0.573, 22.244], [0.961, 0.575, 20.849], [2.075, 5.826, 21.139], [3.578, 7.63, 18.522], [5.886, 2.324, 22.67], [7.327, 9.324, 21.142], [9.173, 0.684, 18.472], [6.213, 7.574, 20.852], [9.989, 4.074, 22.247], [8.695, 9.327, 22.618], [9.326, 7.831, 18.624], [3.487, 4.075, 20.659], [0.637, 5.825, 22.668], [8.436, 8.326, 15.531], [5.761, 5.208, 14.325], [7.946, 3.714, 16.952], [1.786, 1.906, 12.572], [6.132, 6.844, 17.13], [3.425, 1.809, 14.639], [8.322, 8.173, 16.876], [6.736, 6.984, 13.309], [6.148, 6.216, 18.38], [7.29, 8.752, 14.931], [1.634, 3.866, 14.331], [10.258, 2.513, 18.842], [3.054, 7.562, 14.476], [8.66, 2.91, 12.002], [10.588, 7.463, 15.614], [6.102, 3.89, 14.017], [8.796, 9.666, 13.056], [3.521, 9.581, 15.004]]}, "run_times": ["melt and quench of 2 cells with the learned potential PET-MAD, 64 runs (162 atoms): 2,116 to 6,489 s each on 4 vCPUs (AMD EPYC, Intel Xeon).", "r²SCAN relaxation, 128 runs (162 atoms): 113 to 1,052 s each on 16 vCPUs (AMD EPYC, Intel Xeon).", "HSE06 single point, 4 runs (162 atoms): 430 to 796 s each on 16 vCPUs (AMD EPYC, Intel Xeon)."]}